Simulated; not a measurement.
{"formula": "Ca2V(PO4)(P2O7)", "space_group": "P2_1/c", "property": "a calculation that gave no result", "of": {"calculation": "magnetocrystalline anisotropy", "settings": {"functional": "r2SCAN", "self-consistent": false}}, "method": {"name": "magnetocrystalline anisotropy, for the crystal as relaxed in r²SCAN+U (U = 1 eV on V)", "program": "dft"}, "notes": ["The remaining notes are on the crystal's structure and ground state.", "In our tests on oxides, the gap in r²SCAN with a U missed measured ones by 0.5 eV on average, and was about as often too wide as too narrow.", "r²SCAN+U can choose the wrong magnetic order, or give one to a crystal that really has none."], "caution": "The crystal's structure or ground state is in some doubt; see the notes after the results.", "structure": {"cell": {"a": 6.407, "b": 6.64, "c": 19.055, "beta": 99.13}, "sites": [["Ca", "4e", 0.1664, 0.1469, 0.0779], ["Ca", "4e", 0.1678, 0.0089, 0.7716], ["V", "4e", 0.446, 0.6457, 0.1225], ["P", "4e", 0.0716, 0.1573, 0.4112], ["P", "4e", 0.3156, 0.5085, 0.7264], ["P", "4e", 0.3292, 0.7031, 0.9509], ["O", "4e", 0.027, 0.1714, 0.9584], ["O", "4e", 0.1314, 0.558, 0.126], ["O", "4e", 0.1743, 0.6652, 0.7523], ["O", "4e", 0.1844, 0.1786, 0.2036], ["O", "4e", 0.1914, 0.5076, 0.9651], ["O", "4e", 0.1894, 0.6603, 0.4019], ["O", "4e", 0.226, 0.2082, 0.3603], ["O", "4e", 0.4093, 0.7206, 0.5256], ["O", "4e", 0.4057, 0.5785, 0.6586], ["O", "4e", 0.4811, 0.1272, 0.5829], ["O", "4e", 0.4844, 0.5381, 0.2193]], "relaxed_in": "r²SCAN+U (U = 1 eV on V)", "starting_structure": "a measured one from the Crystallography Open Database"}, "ground_state": {"method": "r²SCAN+U", "program": "dft", "energy_above_hull_meV_per_atom": 0, "magnetic_order": "ferromagnetic", "kind_of_order_is_decided_in_this_method": false}, "notes_on_the_results": {"notes": ["The anisotropy is not settled, since the spins' response to spin–orbit coupling comes out unstable. An unstable response may be the method's fault, or the calculated collinear order may be no minimum.", "The remaining notes are on the crystal's structure and ground state.", "The magnetic order is undecided, since the lowest states are too close to rank with confidence."]}, "run_times": {"this_calculation": ["r²SCAN single point with force-theorem magnetic anisotropy, stopped by an error, 3 runs (68 atoms, 18 k-points, spin-polarised): 3.5 to 7.3 min each on 16 vCPUs (AMD EPYC), summing to 16 min."]}}